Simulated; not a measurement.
{"formula": "Gd2Ge2O7", "space_group": "P1", "property": "band gap and magnetic moments under pressure", "method": {"name": "r²SCAN, from cells of slightly less and more volume with the shape and atoms relaxed, at 0 K", "program": "dft", "known_error": "In our tests of r²SCAN on nine mostly stiff crystals without moments, the gap's dE/d ln V was on average 1.0 eV from the measured one and its dE/dP 7 meV per GPa, though a soft crystal's error per GPa can be many times that, and those tests say nothing of a magnet's slopes."}, "notes": ["The remaining notes are on the crystal's structure and ground state.", "A real form can lie above another if it is made at high pressure or temperature. DFT can also misrank two forms, as r²SCAN puts rutile above anatase, and hcp Co above bcc.", "The gap in r²SCAN is typically 20 to 30% too narrow, by our tests.", "r²SCAN can choose the wrong magnetic order, or give one to a crystal that really has none."], "caution": "Some of these results are doubtful; see the notes after them.", "structure": {"cell": {"a": 6.802, "b": 6.856, "c": 18.478, "alpha": 88.43, "beta": 86.07, "gamma": 88.3}, "sites": [["Gd", "1a", 0, 0, 0], ["Gd", "1a", 0.0279, 0.3352, 0.3215], ["Gd", "1a", 0.1234, 0.2576, 0.82], ["Gd", "1a", 0.3012, 0.7467, 0.5108], ["Gd", "1a", 0.4003, 0.3526, 0.6492], ["Gd", "1a", 0.4252, 0.4374, 0.1737], ["Gd", "1a", 0.5026, 0.0146, 0.3043], ["Gd", "1a", 0.7007, 0.5254, 0.0014], ["Gd", "1a", 0.8077, 0.4798, 0.498], ["Gd", "1a", 0.8227, 0.7858, 0.8211], ["Gd", "1a", 0.9035, 0.0914, 0.6496], ["Gd", "1a", 0.9176, 0.6962, 0.1696], ["Ge", "1a", 0.0222, 0.8426, 0.3565], ["Ge", "1a", 0.2058, 0.4997, 0.9945], ["Ge", "1a", 0.2726, 0.7465, 0.8515], ["Ge", "1a", 0.2874, 0.2404, 0.4919], ["Ge", "1a", 0.3976, 0.8857, 0.699], ["Ge", "1a", 0.4238, 0.899, 0.121], ["Ge", "1a", 0.5408, 0.5456, 0.3321], ["Ge", "1a", 0.5506, 0.0376, 0.9693], ["Ge", "1a", 0.6179, 0.2854, 0.8274], ["Ge", "1a", 0.7014, 0.984, 0.4698], ["Ge", "1a", 0.8944, 0.2271, 0.1683], ["Ge", "1a", 0.93, 0.555, 0.6562], ["O", "1a", 0.0062, 0.6707, 0.2906], ["O", "1a", 0.0142, 0.6579, 0.0283], ["O", "1a", 0.0472, 0.5868, 0.5706], ["O", "1a", 0.0267, 0.7622, 0.446], ["O", "1a", 0.0654, 0.3698, 0.6999], ["O", "1a", 0.0866, 0.313, 0.9545], ["O", "1a", 0.1021, 0.595, 0.8197], ["O", "1a", 0.1061, 0.338, 0.4399], ["O", "1a", 0.0875, 0.3796, 0.1907], ["O", "1a", 0.1087, 0.9389, 0.88], ["O", "1a", 0.1699, 0.0299, 0.322], ["O", "1a", 0.1815, 0.017, 0.7271], ["O", "1a", 0.21, 0.1032, 0.5705], ["O", "1a", 0.2567, 0.7288, 0.1549], ["O", "1a", 0.3475, 0.9836, 0.0307], ["O", "1a", 0.3652, 0.6336, 0.9298], ["O", "1a", 0.3614, 0.6921, 0.6446], ["O", "1a", 0.3923, 0.3588, 0.3009], ["O", "1a", 0.4111, 0.7256, 0.381], ["O", "1a", 0.3907, 0.4289, 0.05], ["O", "1a", 0.4333, 0.3574, 0.7719], ["O", "1a", 0.4356, 0.4258, 0.5216], ["O", "1a", 0.4571, 0.1515, 0.8916], ["O", "1a", 0.4753, 0.8028, 0.7902], ["O", "1a", 0.454, 0.0886, 0.1786], ["O", "1a", 0.4528, 0.0725, 0.4443], ["O", "1a", 0.5666, 0.0553, 0.6652], ["O", "1a", 0.6101, 0.6726, 0.2482], ["O", "1a", 0.6373, 0.7679, 0.5137], ["O", "1a", 0.6419, 0.7704, 0.0934], ["O", "1a", 0.7201, 0.1893, 1.0016], ["O", "1a", 0.7315, 0.4396, 0.3803], ["O", "1a", 0.7143, 0.8452, 0.9411], ["O", "1a", 0.7347, 0.4093, 0.6327], ["O", "1a", 0.7359, 0.4723, 0.8676], ["O", "1a", 0.7564, 0.4102, 0.1238], ["O", "1a", 0.7874, 0.1762, 0.2544], ["O", "1a", 0.7849, 0.9775, 0.3761], ["O", "1a", 0.8032, 0.1419, 0.526], ["O", "1a", 0.8082, 0.1264, 0.7936], ["O", "1a", 0.8567, 0.769, 0.6984], ["O", "1a", 0.971, 0.0194, 0.1221]], "relaxed_in": "r²SCAN", "starting_structure": "a measured one from the Crystallography Open Database"}, "values": {"gap_slope_with_pressure_meV_per_GPa": null, "gap_slope_with_log_volume_eV": null, "least_direct_gap_slope_with_log_volume_eV": null, "log_moment_slope_with_log_volume": 0.01, "hydrostatic_bulk_modulus_GPa": 119}, "ground_state": {"method": "r²SCAN", "program": "dft", "energy_above_hull_meV_per_atom": 8, "band_gap_eV": 4.07, "magnetic_order": "ferrimagnetic", "kind_of_order_is_decided_in_this_method": false}, "notes_on_the_results": {"notes": ["With 2% less and more volume (steps of 0.02 in ln V), and the shape and atoms relaxed, in the same magnetic order, the pressure changes by +2.43 and −2.31 GPa, which is a bulk modulus of 119 GPa. Each 1% of volume changes a by 0.42%, b by 0.22% and c by 0.35%, and the angles too.", "The r²SCAN gap changes by +105 meV when squeezed and by −89 meV when stretched. Those make no single slope. The squeezed side alone gives a dE/d ln V of −5.26 eV and the stretched side −4.44, and neither counts as a result.", "The least direct gap changes by +97 meV when squeezed and by −78 meV when stretched. Those make no single slope. The squeezed side alone gives a dE/d ln V of −4.86 eV and the stretched side −3.88, and neither counts as a result.", "The integral of the spin density's size, which is 1.28 μB per atom, changes by −0.02% when squeezed and by +0.02% when stretched, so d ln m/d ln V is 0.01.", "The remaining notes are on the crystal's structure and ground state.", "The crystal lies 8 meV per atom above another structure of this formula, one from OQMD in space group P4_12_12.", "The magnetic order is undecided, since the lowest states are too close to rank with confidence. Its opposed Gd moments are equal, as in an antiferromagnet, and it counts as ferrimagnetic only because no symmetry relates their sites."]}, "run_times": {"this_property": ["r²SCAN relaxation in a fixed cell, 11 runs (66 atoms, 48 k-points, spin-polarised): from 9.9 min (4 steps) to 22 min (7 steps) on 16 vCPUs (AMD EPYC), summing to 3.0 h.", "r²SCAN single point with band energies, 3 runs (66 atoms, 48 k-points, spin-polarised): from 4.7 min (bands at 40 k-points) to 5.8 min (bands at 46 k-points) on 16 vCPUs (AMD EPYC), summing to 16 min.", "Together these used 52 vCPU-hours."]}}